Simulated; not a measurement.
{"formula": "AgTiO(PO4)", "space_group": "C2/c", "property": "spin–orbit splittings at the band edges", "method": {"name": "r²SCAN with spin–orbit coupling", "program": "dft", "known_error": "In our tests on 11 semiconductors with no atom heavier than tellurium, r²SCAN's split-off energies were typically 5% under the measured ones (in Carrier and Wei, arXiv:cond-mat/0403409), while its gaps are usually too narrow, and its spin splittings have had only one test against measurement (Sakano et al., arXiv:1205.3005)."}, "notes": ["The bands, and so the gap, were made self-consistent with spin–orbit coupling, with no atom moved.", "The crystal has an inversion, which with time reversal keeps every level twofold, so no band's spins are split.", "Coordinates of k are in the reciprocal axes of the conventional cell.", "The remaining notes are on the crystal's structure and ground state.", "r²SCAN puts Cu's and Ag's filled d levels too high, so such a compound's gap is typically 0.8 to 1.5 eV too narrow, and can close."], "values": {"r²SCAN_gap_without_the_coupling_eV": 1.83, "r²SCAN_gap_with_the_coupling_eV": 1.77, "valence_top_at": "near k = (0.11, 0, 0)", "conduction_bottom_at": "zone-boundary point k = (0.5, 0.5, 0)", "valence_spin_splitting_meV": 0, "valence_spin_splitting_coefficient_α_eV_Å": 0, "conduction_spin_splitting_meV": 0, "conduction_spin_splitting_coefficient_α_eV_Å": 0}, "structure": {"cell": {"a": 6.736, "b": 8.623, "c": 7.138, "beta": 115.73}, "sites": [["Ag", "4e", 0, 0.3269, 0.25], ["Ti", "4a", 0, 0, 0], ["P", "4e", 0, 0.6813, 0.25], ["O", "4e", 0, 0.0626, 0.25], ["O", "8f", 0.0853, 0.2158, 0.6233], ["O", "8f", 0.1859, 0.4256, 0.8972]], "relaxed_in": "r²SCAN", "starting_structure": "a calculated one from the Alexandria database"}, "ground_state": {"method": "r²SCAN", "program": "dft", "energy_above_hull_meV_per_atom": 27, "magnetic_order": "none"}, "notes_on_the_results": {"notes": ["Without the coupling, the conduction edge at the zone-boundary point k = (0.5, 0.5, 0) has three levels within 243 meV. With it, the second pair of levels there lies 176 meV higher than the first, and the third 245 meV higher. The closest fit to one threefold level has a split-off energy of 23 meV. That doesn't count as a value, since unrelated levels can fit so small an energy by chance.", "Without the coupling, the valence edge isn't a threefold level that lies clear of the other bands, so it gets no split-off energy.", "The remaining notes are on the crystal's structure and ground state.", "Another structure of this formula, one from the Materials Project in space group Pna2_1, lies 10 meV per atom below the crystal."]}, "run_times": {"this_property": ["r²SCAN+SOC single point with band energies (16 atoms, 48 k-points, with a search for the band edges over many further k-points): 12 s on 16 vCPUs (AMD EPYC)."]}}